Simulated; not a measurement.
{"formula": "CaLaTe2", "space_group": "P6_3/mmc", "property": "orbital make-up of the electronic states", "method": {"name": "r²SCAN+rVV10, with Löwdin's projections of the states", "program": "our DFT code", "known_error": "In our tests on 61 crystals, our DFT code and VASP agreed within 0.05 eV on a centre and 1 point on a share nine times in ten, but another choice of orbitals often changes a share by 10 to 60% of itself, and typically moves a centre by 0.1 eV, or by 0.3 for an early metal's d and 0.7 for a metal's p."}, "notes": ["Our DFT code projects the states on free atoms' orbitals, made orthogonal by Löwdin's method, and our own script averages over energy, so counts and shares are approximate.", "A shell's centre is the mean energy of the middle 80% of its filled states, over all its element's atoms, and its marks are the means around their 10% and 90% points. Its count includes its share of the bonds, so a formally empty shell has one too.", "Energies are from the Fermi level, and states are counted down to −12 eV, or −17 for La 5d, Te 5s and Te 5p. A shell may have gaps between its marks, so its centre is a mean and needn't be a level. Weight in a distant band can pull a mark far out, and the centre too.", "Densities of states are of both spins, and are converged to about 5%, except beside narrow peaks and in dips. Those at the Fermi level are averaged over about 0.1 eV, so beside a steep edge they take in its tail.", "The rest of the states lies in shells that aren't named, such as most elements' outer s, or in no orbital, as between the atoms. Most metals' empty p shells aren't projected on, so their neighbours' counts and shares take in part of that weight.", "The empty d shell of Ca is projected on for the shares, and not for the counts.", "The d shells of Ca and La are wide enough to take in part of the neighbours' states, so their weight in the filled states and at the Fermi level can be too high.", "The f shell of La is empty in the free atom, so its count is mixed in from other states, and its weight in the filled states and at the Fermi level depends much on the projection.", "These states are calculated without spin–orbit coupling, which would split Te 5p.", "The remaining notes are on the crystal's structure and ground state.", "r²SCAN+rVV10 can give a metal moments that are too large, or that the real one lacks, and can choose the wrong order."], "caution": "The crystal's structure or ground state is in some doubt; see the notes after the results.", "values": {"filled_shells": {"La 5d": {"electrons_per_atom": 2.2, "centre_eV": null, "lower_mark_eV": null, "upper_mark_eV": -0.4}, "La 4f": {"electrons_per_atom": 0.2, "centre_eV": -2.42, "lower_mark_eV": -4.3, "upper_mark_eV": -0.3}, "Te 5s": {"electrons_per_atom": 1.7, "centre_eV": -12.0, "lower_mark_eV": -12.3, "upper_mark_eV": -11.9}, "Te 5p": {"electrons_per_atom": 4.9, "centre_eV": -3.63, "lower_mark_eV": -4.7, "upper_mark_eV": -2.8}}, "states_at_the_fermi_level_per_eV_per_atom": 0.12, "mean_states_per_eV_per_atom_in_ranges_from_the_fermi_level": {"−1.5 to 0 eV": 0.17, "−0.3 to 0 eV": 0.13, "0 to 0.3 eV": 0.28, "0 to 1.5 eV": 1.73}, "shares_at_the_fermi_level_percent": {"La 5d": 58, "Ca 3d": 18, "Te 5p": 9, "La 4f": 6, "Te 5s": 1, "the rest": 9}, "states_at_the_fermi_level_per_eV_per_atom_of_its_element": {"Ca 3d": 0.086, "La 5d": 0.28, "La 4f": 0.029, "Te 5s": 0.001, "Te 5p": 0.02}}, "structure": {"cell": {"a": 4.413, "c": 15.61}, "sites": [["Ca", "2a", 0, 0, 0], ["La", "2c", "1/3", "2/3", 0.25], ["Te", "4f", "1/3", "2/3", 0.6177]], "relaxed_in": "r²SCAN+rVV10", "starting_structure": "a calculated one from the Alexandria database"}, "ground_state": {"method": "r²SCAN+rVV10", "program": "our DFT code", "energy_above_hull_meV_per_atom": 44, "magnetic_order": "antiferromagnetic"}, "notes_on_the_results": {"notes": ["Part of La 5d lies far down, among the s bands, which pull its lower mark down to −8.3 eV, and can pull its centre too, which comes out at −2.85 eV, so neither is given as a value.", "Within 1.5 eV of the Fermi level the density of states, per eV and atom and averaged over about 0.1 eV, is highest (7.61) at +1.45 eV. Unaveraged, it is under 0.002, as in a gap or a very light band, from about −2.09 to −0.94 eV.", "The remaining notes are on the crystal's structure and ground state.", "The ground state's bands, in r²SCAN+rVV10, touch or overlap only slightly, and that functional can close a real gap."]}, "run_times": {"this_property": ["Our DFT code, r²SCAN+rVV10 single point with density of states, 2 runs (8 atoms, 243 k-points, 1,445-point k-mesh for the density of states, spin-polarised): 2.3 to 2.4 min each on 16 vCPUs (Intel Xeon).", "Of these, the runs added for the analysis of the shells (methods run: r²SCAN+rVV10) used 39 vCPU-minutes.", "Of these, the runs added for the analysis of the Fermi level (methods run: r²SCAN+rVV10) used 37 vCPU-minutes.", "A calculation may also rest on runs that weren't added for it."]}}